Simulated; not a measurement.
{"formula": "Ba4(HF2)(PF6)3F4", "space_group": "P-1", "property": "spin–orbit splittings at the band edges", "method": {"name": "r²SCAN with spin–orbit coupling", "program": "dft", "known_error": "In our tests on 11 semiconductors with no atom heavier than tellurium, r²SCAN's split-off energies were typically 5% under the measured ones (in Carrier and Wei, arXiv:cond-mat/0403409), while its gaps are usually too narrow, and its spin splittings have had only one test against measurement (Sakano et al., arXiv:1205.3005)."}, "notes": ["The bands, and so the gap, were made self-consistent with spin–orbit coupling, with no atom moved.", "The crystal has an inversion, which with time reversal keeps every level twofold, so no band's spins are split.", "The remaining notes are on the crystal's structure and ground state.", "The gap of a halide in r²SCAN is typically 25 to 35% too narrow, by our tests."], "values": {"r²SCAN_gap_without_the_coupling_eV": 7.26, "r²SCAN_gap_with_the_coupling_eV": 7.25, "valence_top_at": "Γ", "conduction_bottom_at": "Γ", "valence_spin_splitting_meV": 0, "valence_spin_splitting_coefficient_α_eV_Å": 0, "conduction_spin_splitting_meV": 0, "conduction_spin_splitting_coefficient_α_eV_Å": 0}, "structure": {"cell": {"a": 4.713, "b": 9.039, "c": 11.57, "alpha": 67.67, "beta": 85.57, "gamma": 78.45}, "sites": [["Ba", "2i", 0.25, 0.1978, 0.2048], ["Ba", "2i", 0.4036, 0.4376, 0.7473], ["P", "1a", 0, 0, 0], ["P", "2i", 0.1606, 0.2193, 0.561], ["H", "1e", 0.5, 0.5, 0], ["F", "2i", 0.0176, 0.7202, 0.3336], ["F", "2i", 0.0414, 0.0515, 0.6186], ["F", "2i", 0.1116, 0.6973, 0.5313], ["F", "2i", 0.1211, 0.1685, 0.9561], ["F", "2i", 0.1368, 0.4776, 0.2216], ["F", "2i", 0.1985, 0.949, 0.8962], ["F", "2i", 0.261, 0.9124, 0.1007], ["F", "2i", 0.2887, 0.7145, 0.7677], ["F", "2i", 0.2865, 0.388, 0.5072], ["F", "2i", 0.343, 0.1616, 0.4578], ["F", "2i", 0.4093, 0.3999, 0.9863], ["F", "2i", 0.4352, 0.1379, 0.6569]], "relaxed_in": "r²SCAN", "starting_structure": "a calculated one from the Materials Project"}, "ground_state": {"method": "r²SCAN", "program": "dft", "energy_above_hull_meV_per_atom": 8, "magnetic_order": "none"}, "notes_on_the_results": {"notes": ["Without the coupling, neither edge is a threefold level that lies clear of the other bands, so no split-off energy is given."]}, "run_times": {"this_property": ["r²SCAN+SOC single point with band energies (32 atoms, 30 k-points, with a search for the band edges over many further k-points): 37 s on 16 vCPUs (AMD EPYC)."]}}